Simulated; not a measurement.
{"formula": "Cs2CoO3", "space_group": "Cmce", "property": "surface energy and band edges", "of": {"face": "(0 0 1)", "termination": "half a plane of O, with Co at 1.02 Å beneath it as cut"}, "method": {"name": "r²SCAN+U (U = 2.3 eV on Co) on a slab, with HSE06 for the band edges that are marked so", "program": "dft", "known_error": "Magnets with a gap are untested, and on ten faces of other crystals ionisation energies were on average 0.8 eV too low in r²SCAN and 0.4 eV off in HSE06, and up to 1.7 and 1.1 too low. No slab in those tests had a U."}, "notes": ["The slab was started in the crystal's magnetic order, and no other was tried at the face.", "The band edges are the crystal's own, and leave out the face's states in the gap.", "The moments are sizes, for each element's outermost atoms, however deep those lie. Each is within a sphere whose radius is about 0.4 of its atom's shortest bond, so a change in that bond at the face changes the value by that alone.", "The cut leaves half of one plane on each side, and a face that ends in a whole plane can have very different values.", "The cut breaks 15.9 Cs–O (3.05 to 3.39 Å) and 5.3 Co–O (1.84 Å) bonds per nm², for the two new faces together.", "With a U, the d or f electrons at a face may have several states, and no other was sought.", "The slab is bare and stoichiometric. A learned potential (PET-OMat) chose its cut and starting positions, from which r²SCAN+U relaxed it, with its middle held. A reconstruction may have been missed.", "The remaining notes are on the crystal's structure and ground state.", "In our tests on oxides, the gap in r²SCAN with a U missed measured ones by 0.5 eV on average, and was about as often too wide as too narrow.", "r²SCAN+U can choose the wrong magnetic order, or give one to a crystal that really has none."], "caution": "Some of these results are doubtful; see the notes after them.", "structure": {"cell": {"a": 5.995, "b": 12.58, "c": 13.794}, "sites": [["Cs", "8f", 0, 0.0562, 0.1395], ["Cs", "8f", 0, 0.1377, 0.574], ["Co", "8f", 0, 0.2396, 0.3239], ["O", "8e", 0.25, 0.2659, 0.25], ["O", "8f", 0, 0.1044, 0.3563], ["O", "8f", 0, 0.1767, 0.9252]], "relaxed_in": "r²SCAN+U (U = 2.3 eV on Co)", "starting_structure": "a calculated one from the Materials Project", "slab": {"atoms": 96, "thickness_A": 27.6, "surface_cell": {"a": 5.99, "b": 12.58, "gamma": 90.0}}}, "values": {"surface_energy_J_per_m2": 0.48, "ionisation_energy_eV": 4.54, "electron_affinity_eV": 2.73, "ionisation_energy_hse06_eV": 5.3, "electron_affinity_hse06_eV": 2.25, "gap_at_face_eV": 1.27, "filled_surface_states_above_valence_top_eV": 0.27, "empty_surface_states_below_conduction_bottom_eV": 0.27, "tensile_surface_stress_averaged_over_directions_N_per_m": 0.2, "outer_atoms_move_out_from_slab_middle_A": {"O": -0.24}, "moment_within_spheres_of_topmost_atoms_μB": {"Co": 1.96, "O": 0.24}, "their_moment_within_spheres_in_the_crystal_μB": {"Co": 2.84, "O": 0.0}}, "ground_state": {"method": "r²SCAN+U", "program": "dft", "energy_above_hull_meV_per_atom": 0, "magnetic_order": "antiferromagnetic"}, "notes_on_the_results": {"notes": ["Relaxing moves Cs atoms by up to 1.4 Å, so the values are of a face that has rearranged, and may no longer end as it was cut.", "Another cut of this face gives 0.23 J/m²."]}, "run_times": {"this_property": ["The learned potential PET-OMat, first guess at the structure, which DFT may not use (48 atoms): 12 s on 4 vCPUs (Intel Xeon).", "The learned potential PET-OMat, screening and relaxations of candidate slabs, 4 runs: from 2.1 min (at most 96 atoms, 1 face) to 12 min (at most 200 atoms, 8 faces) on 16 vCPUs, summing to 22 min.", "r²SCAN+U relaxation in a fixed cell (48 atoms, 6 k-points, spin-polarised, cell with vacuum, 4 steps): 82 s on 16 vCPUs (AMD EPYC).", "r²SCAN+U relaxation in a fixed cell (48 atoms, 6 k-points, spin-polarised, cell with vacuum, 5 steps): 5 s on one H100 GPU.", "r²SCAN+U single point, 3 runs (48 atoms, spin-polarised): from 47 s (20 k-points) to 2.2 min (8 k-points, cell with vacuum) on 4 vCPUs (Intel Xeon 6975P-C), summing to 4.6 min.", "r²SCAN+U single point, 2 runs (48 atoms, 16 k-points, spin-polarised): 22 to 27 s each on 16 vCPUs (AMD EPYC).", "r²SCAN+U relaxation in a fixed cell, 6 runs (spin-polarised, cell with vacuum): from 1.7 min (48 atoms, 6 k-points, 7 steps) to 7.0 min (144 atoms, 3 k-points, 5 steps) on 16 vCPUs, summing to 25 min.", "r²SCAN+U single point, 10 runs (spin-polarised, cell with vacuum): from 33 s (48 atoms, 3 k-points) to 5.0 min (144 atoms, 4 k-points) on 16 vCPUs, summing to 26 min.", "r²SCAN+U single point with band energies, 5 runs (spin-polarised): from 37 s (48 atoms, 8 k-points, bands at 1 k-point) to 17 min (96 atoms, 8 k-points, bands at 22 k-points, cell with vacuum) on 16 vCPUs (Intel Xeon), summing to 50 min.", "HSE06 single point with band energies (48 atoms, 6 k-points, bands at 2 k-points, spin-polarised): 2.3 min on 32 vCPUs (Intel Xeon).", "HSE06 single point, 4 runs (3 k-points, spin-polarised, cell with vacuum): from 4.0 min (48 atoms) to 26 min (96 atoms) on 16 vCPUs (Intel Xeon), summing to 40 min.", "Together these used 45 vCPU-hours and 5 s of an H100.", "These runs were for 4 cuts of its faces together."]}}